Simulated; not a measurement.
{"formula": "Sr10InRu4O20", "space_group": "I4/m", "property": "relaxed structure and formation energy", "method": {"name": "r²SCAN", "program": "dft", "known_error": "On oxides and halides in our tests, it missed measured formation enthalpies by 0.07 eV per atom and volumes by 1% on average. Its competing phases and elements may have used any of our builds. Put on one zero, their energies agreed within 0.13 meV per atom in nine of ten, but about one magnetic run in fifty ended in another state."}, "notes": ["A learned potential took the relaxation's first steps, and DFT finished it. No distortion of lower symmetry was looked for, except any that an order of spins or orbitals brings, so the crystal may be unstable against one.", "The hull is built from a list of measured and predicted phases of these elements, in the same method. Most of those were relaxed by a learned potential and then loosely by DFT, which in a few left the potential's cell as it was.", "In our tests the cohesive energies of 22 transition metals missed by 0.4 eV per atom on average, and a compound carries its elements' errors in proportion.", "A label such as Sr1 counts that element's sites, in the structure's order.", "Our list of phases has no other structure of this formula, so none was compared.", "Without a U, r²SCAN can turn an insulating oxide or halide with moments into a metal.", "The calculation leaves out spin–orbit coupling, which is strong on Ru, and can change or remove the moments, and with them the order and any gap.", "r²SCAN can give a metal moments that are too large, or that the real one lacks, and can choose the wrong order."], "caution": "Some of these results are doubtful; see the notes after them.", "values": {"formation_energy_eV_per_atom": -2.393, "energy_above_hull_meV_per_atom": 1, "cohesive_energy_eV_per_atom": 5.32, "band_gap_eV": 0.0, "states_at_fermi_level_per_eV_per_atom": 0.05, "unenhanced_sommerfeld_coefficient_mJ_per_K2_per_mol_of_atoms": 0.13, "density_g_per_cm3": 5.79, "volume_Å3_per_atom": 14.06, "magnetic_order": "ferromagnetic", "kind_of_order_is_decided_in_this_method": false, "net_moment_μB_per_formula_unit": 9.0, "dimensions_of_bonding": 3, "is_polar": false, "nearest_neighbours_Å": {"Ru–O": 1.9, "In–O": 2.09, "Sr–O": 2.37}, "neighbours": {"Sr1": "9 O (1 at 2.37, 4 at 2.69 and 4 at 2.78 Å)", "Sr2": "9 O at 2.44 to 2.83 Å", "In": "6 O (4 at 2.09 and 2 at 2.12 Å) [InO₆ octahedron]", "Ru": "6 O at 1.90 to 2.03 Å [RuO₆ octahedron]", "O1 and O4": "2 Ru at 1.96 to 1.97 Å (179 to 180° apart) and 4 Sr at 2.69 to 2.70 Å", "O2": "1 In at 2.12 Å and 5 Sr (1 at 2.37 and 4 at 2.81 Å)", "O3": "1 Ru at 1.90 Å, 1 In at 2.09 Å (Ru–O–In 179°) and 4 Sr (2 at 2.68 and 2 at 2.72 Å)", "O5": "1 Ru at 2.03 Å and 5 Sr (1 at 2.44 and 4 at 2.77 to 2.83 Å)"}, "shortest_distances_of_other_pairs_Å": {"Sr–Ru": 3.31, "Sr–In": 3.34, "Sr–Sr": 3.64, "Ru–Ru": 3.91, "In–Ru": 3.99}, "lowest_mixture_of_other_formulas": [{"formula": "Sr6InRu2O12", "space_group": "C2/m", "share_of_atoms": 0.6, "formation_energy_eV_per_atom": -2.418, "structure_is_by_analogy": true}, {"formula": "Sr2RuO4", "space_group": "Cmce", "share_of_atoms": 0.4, "formation_energy_eV_per_atom": -2.356, "structure_is_by_analogy": true}], "energy_above_that_mixture_meV_per_atom": 1}, "structure": {"cell": {"a": 8.831, "c": 12.624}, "sites": [["Sr", "4e", 0, 0, 0.3557], ["Sr", "16i", 0.1011, 0.2997, 0.1456], ["In", "2a", 0, 0, 0], ["Ru", "8h", 0.2, 0.595, 0], ["O", "4c", 0, 0.5, 0], ["O", "4e", 0, 0, 0.1676], ["O", "8h", 0.1022, 0.7867, 0], ["O", "8h", 0.3016, 0.3965, 0], ["O", "16i", 0.0963, 0.2985, 0.3391]], "relaxed_in": "r²SCAN", "before_relaxation": {"source": "a guess, made by putting other elements into another crystal's structure, and relaxing or resizing it with learned potentials", "space_group": "I4/m", "cell": {"a": 8.728, "c": 12.746}, "sites": [["Sr", "4e", 0, 0, 0.3527], ["Sr", "16i", 0.0994, 0.2979, 0.1468], ["In", "2a", 0, 0, 0], ["Ru", "8h", 0.2018, 0.5893, 0], ["O", "4c", 0, 0.5, 0], ["O", "4e", 0, 0, 0.1672], ["O", "8h", 0.103, 0.7856, 0], ["O", "8h", 0.3066, 0.3923, 0], ["O", "16i", 0.0931, 0.3, 0.3382]]}}, "notes_on_the_results": {"notes": ["The states at the Fermi level are averaged over about 0.1 eV. Its bands overlap so little that this average may be what gives it most of them, so they and the Sommerfeld coefficient are only rough.", "Through its 9 O, Sr1 shares faces with 5 Sr and 4 Ru, edges with 4 Sr, and corners with 8 Sr and 1 In. Through its 9 O, Sr2 shares faces with 5 Sr, 1 In and 3 Ru, edges with 4 Sr, and corners with 8 Sr and 1 Ru. Through its 6 O, In shares faces with 8 Sr, and corners with 2 Sr and 4 Ru. Through its 6 O, Ru shares faces with 8 Sr, and corners with 2 Sr, 1 In and 3 Ru (Ru–O–Ru 179 to 180°).", "The formation energy is relative to fcc Sr (ferromagnetic in r²SCAN, unlike the real metal; the moments lower that metal by about 8 meV per Sr atom), tetragonal In, hcp Ru and O₂ molecules.", "The relaxed crystal is itself among the listed phases, one built by analogy with a form of Sr₁₀CuRu₄O₂₀.", "The magnetic order is undecided, since the lowest states are too close to rank with confidence.", "Any gap is under 0.05 eV, as the valence and conduction bands touch or nearly do."]}, "run_times": {"relaxation_and_ground_state": ["The learned potential PET-MAD, first guess at the structure, which DFT may not use (35 atoms): 15 s on 4 vCPUs (Intel Xeon).", "r²SCAN single point, 18 runs: from 9 s (35 atoms, 3×3×3 k-mesh, spin-polarised) to 1.9 min (140 atoms, 16 k-points, spin-polarised, light settings) on 16 vCPUs, summing to 11 min.", "r²SCAN relaxation, 5 runs (spin-polarised): from 22 s (35 atoms, 75 k-points, 3 steps) to 2.0 min (35 atoms, 75 k-points, 7 steps) on 16 vCPUs, summing to 6.5 min.", "r²SCAN single point with band energies, 4 runs (35 atoms, 200 k-points, spin-polarised): from 48 s (bands at 30 k-points) to 68 s (bands at 80 k-points) on 16 vCPUs, summing to 3.9 min.", "Together these used 5.7 vCPU-hours."]}}